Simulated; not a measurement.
{"formula": "SmAg2Si2", "space_group": "I4/mmm", "property": "orbital make-up of the electronic states", "method": {"name": "r²SCAN, with Löwdin's projections of the states", "program": "our DFT code", "known_error": "In our tests on 61 crystals, our DFT code and VASP agreed within 0.05 eV on a centre and 1 point on a share nine times in ten, but another choice of orbitals often changes a share by 10 to 60% of itself, and typically moves a centre by 0.1 eV, or by 0.3 for an early metal's d and 0.7 for a metal's p."}, "notes": ["Our DFT code projects the states on free atoms' orbitals, made orthogonal by Löwdin's method, and our own script averages over energy, so counts and shares are approximate.", "A shell's centre is the mean energy of the middle 80% of its filled states, over all its element's atoms, and its marks are the means around their 10% and 90% points. Its count includes its share of the bonds, so a formally empty shell has one too.", "Energies are from the Fermi level, and states are counted down to −12 eV, or −17 for Sm 5d and Si 3p. A shell may have gaps between its marks, so its centre is a mean and needn't be a level. Weight in a distant band can pull a mark far out, and the centre too.", "Densities of states are of both spins, and are converged to about 5%, except beside narrow peaks and in dips. Those at the Fermi level are averaged over about 0.1 eV, so beside a steep edge they take in its tail.", "The rest of the states lies in shells that aren't named, such as most elements' outer s, or in no orbital, as between the atoms. Most metals' empty p shells aren't projected on, so their neighbours' counts and shares take in part of that weight.", "The d shell of Sm is wide enough to take in part of the neighbours' states, so its weight in the filled states and at the Fermi level can be too high.", "The remaining notes are on the crystal's structure and ground state.", "Sm is calculated as trivalent, with its 4f electrons held in the core, so their moment and levels are left out. Its PAW file is pslibrary's, regenerated with an added f projector that was set by agreement with VASP."], "values": {"filled_shells": {"Sm 5d": {"electrons_per_atom": 2.3, "centre_eV": -2.73, "lower_mark_eV": -7.8, "upper_mark_eV": -0.5}, "Ag 4d": {"electrons_per_atom": 9.7, "centre_eV": -5.75, "lower_mark_eV": -6.8, "upper_mark_eV": -4.2}, "Si 3p": {"electrons_per_atom": 3.2, "centre_eV": -3.52, "lower_mark_eV": -7.1, "upper_mark_eV": -1.0}}, "states_at_the_fermi_level_per_eV_per_atom": 0.2, "mean_states_per_eV_per_atom_in_ranges_from_the_fermi_level": {"−1.5 to 0 eV": 0.3, "−0.3 to 0 eV": 0.24, "0 to 0.3 eV": 0.19, "0 to 1.5 eV": 0.27}, "shares_at_the_fermi_level_percent": {"Si 3p": 40, "Sm 5d": 39, "Ag 4d": 9, "the rest": 12}, "states_at_the_fermi_level_per_eV_per_atom_of_its_element": {"Sm 5d": 0.39, "Ag 4d": 0.045, "Si 3p": 0.2}}, "structure": {"cell": {"a": 4.188, "c": 10.688}, "sites": [["Sm", "2a", 0, 0, 0], ["Ag", "4d", 0, 0.5, 0.25], ["Si", "4e", 0, 0, 0.3923]], "relaxed_in": "r²SCAN", "starting_structure": "a measured one from the Crystallography Open Database"}, "ground_state": {"method": "r²SCAN", "program": "our DFT code", "energy_above_hull_meV_per_atom": 0, "magnetic_order_without_4f_moments": "none"}, "notes_on_the_results": {"notes": ["Within 1.5 eV of the Fermi level the density of states, per eV and atom and averaged over about 0.1 eV, is highest (0.53) at the lower end of that range. Within 1.5 eV of the Fermi level it is lowest (0.18) at +0.20 eV."]}, "run_times": {"this_property": ["Our DFT code, r²SCAN single point with density of states (5 atoms, 9×9×9 k-mesh, 17×17×17 k-mesh for the density of states): 34 s on 4 vCPUs (AMD EPYC)."]}}